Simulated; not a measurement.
{"series": "on α-cristobalite SiO₂(101) with 4.9 single silanols per nm²: SiMe₃Cl binds at O–H and loses Cl as HCl, with or without a helper, whose own adsorption counts in energies from the gas", "what_changes": "the helping molecule", "about": "These values are gathered from the members' own records, and the series may have further members that aren't given here. A pair of members is compared in the methods that have both. The methods disagree on it if two put it in opposite orders, each by more than any stated margin, and it's otherwise too close to tell if one is within that margin. Signs are counted likewise. A percentage is null where the mean size is within the margin. Agreement between methods doesn't show that they're right.", "quantities": [{"quantity": "the barrier from the lowest earlier minimum on the surface to the saddle, in eV"}, {"quantity": "the largest rise on the whole way from the reactants to the products, any desorption included, in eV"}, {"quantity": "the saddle's energy from the gas, in eV"}, {"quantity": "the adsorption energy, in eV", "methods_and_checks": ["Plane-wave PAW DFT on slabs in the DFT code, with no zero-point terms. A learned potential proposed the structures, r²SCAN+rVV10 converged them, and any other method is a single point on those. This sort of step missed our check against measurements. Against 4 measured apparent activation energies, of silanes with silica's OH and of water with Al–CH₃, with zero-point terms added, r²SCAN+rVV10 was off by 0.27 eV on average (31% of their mean size), and too low in 2. On the same structures the error was 0.26 eV (30%) in HSE06-D3(BJ), 0.28 eV (33%) in rev-vdW-DF2, 0.48 eV (56%) in RPBE. Of 5 differences over 0.3 eV between those cases, r²SCAN+rVV10 had the right sign in 3, and was off by 0.45 eV (55%) on average. One reference was measured in supercritical CO₂, and one is our slope through two measured rates. No barrier of a metal precursor, or on a nitride, was checked. As a rough test of energies, one molecule's ligand exchanges in r²SCAN+rVV10 released this share of a whole cycle's measured heat, which includes the film's condensation: 72% for Al₂O₃. RPBE has no dispersion term, so can put a state that dispersion binds, as it does a large adsorbed molecule, far too high. The methods' agreement is therefore also counted without it. A value “on a cluster” is a hybrid's on the slab, corrected to the named method on a cluster that is cut from it, and so isn't independent of that hybrid's."], "members": [{"member": "none", "r²SCAN+rVV10": -0.56, "CCSD(T) on a cluster": -0.57, "HSE06-D3(BJ)": -0.66, "rev-vdW-DF2": -0.51, "RPBE": 0.11, "ωB97M-V": -0.58}, {"member": "one H₂O from the gas, which passes the proton on", "r²SCAN+rVV10": -1.3, "CCSD(T) on a cluster": -1.25, "HSE06-D3(BJ)": -1.34, "rev-vdW-DF2": -1.19, "RPBE": -0.21, "ωB97M-V": -1.26}, {"member": "one MeNH₂ from the gas, which leaves bound to the hydrogen halide", "r²SCAN+rVV10": -1.44, "CCSD(T) on a cluster": -1.35, "HSE06-D3(BJ)": -1.47, "rev-vdW-DF2": -1.35, "RPBE": -0.17, "ωB97M-V": -1.36}, {"member": "one NH₃ from the gas, which leaves bound to the hydrogen halide", "note": "Its own record lists a doubt. Its path starts with one bond already parted, for which no saddle was located. Its barrier is out of a deeper well, in which a bond has already changed.", "r²SCAN+rVV10": -1.23, "CCSD(T) on a cluster": -1.19, "HSE06-D3(BJ)": -1.29, "rev-vdW-DF2": -1.14, "RPBE": -0.14, "ωB97M-V": -1.2}, {"member": "one NMe₃ from the gas, which leaves bound to the hydrogen halide", "note": "Its own record lists a doubt.", "r²SCAN+rVV10": -1.47, "CCSD(T) on a cluster": -1.44, "HSE06-D3(BJ)": -1.56, "rev-vdW-DF2": -1.39, "RPBE": -0.2, "ωB97M-V": -1.44}, {"member": "one pyridine from the gas, which leaves bound to the hydrogen halide", "r²SCAN+rVV10": -1.42, "CCSD(T) on a cluster": -1.39, "HSE06-D3(BJ)": -1.55, "rev-vdW-DF2": -1.34, "RPBE": -0.14, "ωB97M-V": -1.4}], "agreement": {"margin": 0.03, "all methods but CCSD(T) on a cluster and RPBE": {"on_each_member's_sign": {"agree": 6, "disagree": 0}, "on_each_pair's_order": {"agree": 12, "disagree": 0, "too_close_to_tell": 3}}, "all methods": {"on_each_member's_sign": {"agree": 5, "disagree": 1}, "on_each_pair's_order": {"agree": 7, "disagree": 2, "too_close_to_tell": 6}}, "HSE06-D3(BJ) against r²SCAN+rVV10": {"on_each_member's_sign": {"agree": 6, "disagree": 0}, "on_each_pair's_order": {"agree": 12, "disagree": 0, "too_close_to_tell": 3}, "mean_difference": -0.075, "mean_absolute_difference_as_percent_of_the_mean_size": 6.1, "mean_absolute_difference_in_changes_between_members_as_percent_of_their_mean_size": 13.4}, "rev-vdW-DF2 against r²SCAN+rVV10": {"on_each_member's_sign": {"agree": 6, "disagree": 0}, "on_each_pair's_order": {"agree": 13, "disagree": 0, "too_close_to_tell": 2}, "mean_difference": 0.0833, "mean_absolute_difference_as_percent_of_the_mean_size": 6.7, "mean_absolute_difference_in_changes_between_members_as_percent_of_their_mean_size": 6.4}, "ωB97M-V against r²SCAN+rVV10": {"on_each_member's_sign": {"agree": 6, "disagree": 0}, "on_each_pair's_order": {"agree": 13, "disagree": 0, "too_close_to_tell": 2}, "mean_difference": 0.03, "mean_absolute_difference_as_percent_of_the_mean_size": 3.0, "mean_absolute_difference_in_changes_between_members_as_percent_of_their_mean_size": 10.6}, "CCSD(T) on a cluster against r²SCAN+rVV10": {"on_each_member's_sign": {"agree": 6, "disagree": 0}, "on_each_pair's_order": {"agree": 13, "disagree": 0, "too_close_to_tell": 2}, "mean_difference": 0.0383, "mean_absolute_difference_as_percent_of_the_mean_size": 3.4, "mean_absolute_difference_in_changes_between_members_as_percent_of_their_mean_size": 10.8}, "RPBE against r²SCAN+rVV10": {"on_each_member's_sign": {"agree": 5, "disagree": 1}, "on_each_pair's_order": {"agree": 8, "disagree": 2, "too_close_to_tell": 5}, "mean_difference": 1.11, "mean_absolute_difference_as_percent_of_the_mean_size": 89.9, "mean_absolute_difference_in_changes_between_members_as_percent_of_their_mean_size": 71.1}}}, {"quantity": "the reaction energy, in eV", "methods_and_checks": ["Plane-wave PAW DFT on slabs in the DFT code, with no zero-point terms. A learned potential proposed the structures, r²SCAN+rVV10 converged them, and any other method is a single point on those. This sort of step missed our check against measurements. Against 4 measured apparent activation energies, of silanes with silica's OH and of water with Al–CH₃, with zero-point terms added, r²SCAN+rVV10 was off by 0.27 eV on average (31% of their mean size), and too low in 2. On the same structures the error was 0.26 eV (30%) in HSE06-D3(BJ), 0.28 eV (33%) in rev-vdW-DF2, 0.48 eV (56%) in RPBE. Of 5 differences over 0.3 eV between those cases, r²SCAN+rVV10 had the right sign in 3, and was off by 0.45 eV (55%) on average. One reference was measured in supercritical CO₂, and one is our slope through two measured rates. No barrier of a metal precursor, or on a nitride, was checked. As a rough test of energies, one molecule's ligand exchanges in r²SCAN+rVV10 released this share of a whole cycle's measured heat, which includes the film's condensation: 72% for Al₂O₃. RPBE has no dispersion term, so can put a state that dispersion binds, as it does a large adsorbed molecule, far too high. The methods' agreement is therefore also counted without it. A value “on a cluster” is a hybrid's on the slab, corrected to the named method on a cluster that is cut from it, and so isn't independent of that hybrid's."], "members": [{"member": "none", "r²SCAN+rVV10": -0.3, "HSE06-D3(BJ)": -0.38, "rev-vdW-DF2": -0.27, "RPBE": 0.18, "ωB97M-V": -0.36}, {"member": "one H₂O from the gas, which passes the proton on", "r²SCAN+rVV10": -0.3, "HSE06-D3(BJ)": -0.38, "rev-vdW-DF2": -0.27, "RPBE": 0.18, "ωB97M-V": -0.36}, {"member": "one MeNH₂ from the gas, which leaves bound to the hydrogen halide", "r²SCAN+rVV10": -0.91, "HSE06-D3(BJ)": -0.95, "rev-vdW-DF2": -0.85, "RPBE": -0.25, "ωB97M-V": -0.78}, {"member": "one NH₃ from the gas, which leaves bound to the hydrogen halide", "note": "Its own record lists a doubt. In RPBE another of its products lies lower. Its barrier is out of a deeper well, in which a bond has already changed.", "r²SCAN+rVV10": -0.78, "HSE06-D3(BJ)": -0.84, "rev-vdW-DF2": -0.73, "RPBE": -0.18, "ωB97M-V": -0.7}, {"member": "one NMe₃ from the gas, which leaves bound to the hydrogen halide", "note": "Its own record lists a doubt.", "r²SCAN+rVV10": -1.09, "HSE06-D3(BJ)": -1.11, "rev-vdW-DF2": -0.99, "RPBE": -0.31, "ωB97M-V": -0.99}, {"member": "one pyridine from the gas, which leaves bound to the hydrogen halide", "note": "In RPBE another of its products lies lower.", "r²SCAN+rVV10": -0.84, "HSE06-D3(BJ)": -0.89, "rev-vdW-DF2": -0.79, "RPBE": -0.19, "ωB97M-V": -0.72}], "agreement": {"margin": 0.03, "all methods but RPBE": {"on_each_member's_sign": {"agree": 6, "disagree": 0}, "on_each_pair's_order": {"agree": 13, "disagree": 0, "too_close_to_tell": 2}}, "all methods": {"on_each_member's_sign": {"agree": 4, "disagree": 2}, "on_each_pair's_order": {"agree": 13, "disagree": 0, "too_close_to_tell": 2}}, "HSE06-D3(BJ) against r²SCAN+rVV10": {"on_each_member's_sign": {"agree": 6, "disagree": 0}, "on_each_pair's_order": {"agree": 14, "disagree": 0, "too_close_to_tell": 1}, "mean_difference": -0.055, "mean_absolute_difference_as_percent_of_the_mean_size": 7.8, "mean_absolute_difference_in_changes_between_members_as_percent_of_their_mean_size": 7.4}, "rev-vdW-DF2 against r²SCAN+rVV10": {"on_each_member's_sign": {"agree": 6, "disagree": 0}, "on_each_pair's_order": {"agree": 14, "disagree": 0, "too_close_to_tell": 1}, "mean_difference": 0.0533, "mean_absolute_difference_as_percent_of_the_mean_size": 7.6, "mean_absolute_difference_in_changes_between_members_as_percent_of_their_mean_size": 7.5}, "ωB97M-V against r²SCAN+rVV10": {"on_each_member's_sign": {"agree": 6, "disagree": 0}, "on_each_pair's_order": {"agree": 13, "disagree": 0, "too_close_to_tell": 2}, "mean_difference": 0.0517, "mean_absolute_difference_as_percent_of_the_mean_size": 13.0, "mean_absolute_difference_in_changes_between_members_as_percent_of_their_mean_size": 25.9}, "RPBE against r²SCAN+rVV10": {"on_each_member's_sign": {"agree": 4, "disagree": 2}, "on_each_pair's_order": {"agree": 13, "disagree": 0, "too_close_to_tell": 2}, "mean_difference": 0.608, "mean_absolute_difference_as_percent_of_the_mean_size": 86.5, "mean_absolute_difference_in_changes_between_members_as_percent_of_their_mean_size": 35.8}}}]}